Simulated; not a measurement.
{"formula": "Y4NiCr3O12", "space_group": "P-1", "property": "orbital make-up of the electronic states", "method": {"name": "r²SCAN+U (U = 2.4 eV on Ni and 1 eV on Cr), with Löwdin's projections of the states", "program": "our DFT code", "known_error": "In our tests on eleven compounds of Cr to Ni, VASP's U, which acts on other orbitals than our DFT code's, gave the d states 1 to 9 points more of the valence edge, in one made the lowest empty state another band's, and moved the d states' centre up by up to 0.4 eV and the anion's p down by up to 0.6 in the five where those were compared, while another choice of orbitals often changes a share by 10 to 60% of itself."}, "notes": ["Our DFT code projects the states on free atoms' orbitals, made orthogonal by Löwdin's method, and our own script averages over energy, so counts and shares are approximate.", "A shell's centre is the mean energy of the middle 80% of its filled states, over all its element's atoms, and its marks are the means around their 10% and 90% points. Its count includes its share of the bonds, so a formally empty shell has one too.", "What a shell has below the lowest energy that is counted, as in the 2s bands of N, O and F, is left out, so its count can be short.", "Energies are from the valence-band top, and states are counted down to −12 eV. A shell may have gaps between its marks, so its centre is a mean and needn't be a level. Weight in a distant band can pull a mark far out, and the centre too.", "The U lowers the filled states of the shell that it acts on and raises the empty ones, so these figures depend on its size.", "The shares of the highest filled and the lowest empty state are means over any states that are degenerate with them. Those within 0.3 eV can differ, since a flatter band nearby can outweigh that state.", "The rest of the states lies in shells that aren't named, such as most elements' outer s, or in no orbital, as between the atoms. Most metals' empty p shells aren't projected on, so their neighbours' counts and shares take in part of that weight.", "The d shell of Y is wide enough to take in part of the neighbours' states, so its weight in the filled states can be too high.", "The remaining notes are on the crystal's structure and ground state.", "In our tests on oxides, the gap in r²SCAN with a U missed measured ones by 0.5 eV on average, and was about as often too wide as too narrow.", "r²SCAN+U can choose the wrong magnetic order, or give one to a crystal that really has none."], "caution": "The crystal's structure or ground state is in some doubt; see the notes after the results.", "values": {"filled_shells": {"Y 4d": {"electrons_per_atom": 1.2, "centre_eV": -3.84, "lower_mark_eV": -5.6, "upper_mark_eV": -1.8}, "Ni 3d": {"electrons_per_atom": 8.2, "centre_eV": -3.36, "lower_mark_eV": -5.9, "upper_mark_eV": -1.4}, "Cr 3d": {"electrons_per_atom": 4.1, "centre_eV": -2.74, "lower_mark_eV": -5.4, "upper_mark_eV": -0.3}, "O 2p": {"electrons_per_atom": 5.0, "centre_eV": -3.33, "lower_mark_eV": -5.4, "upper_mark_eV": -1.4}}, "shares_within_0.3_eV_of_the_valence_band_top_percent": {"Cr 3d": 56, "O 2p": 37, "Y 4d": 2, "Ni 3d": 2, "the rest": 3}, "shares_within_0.3_eV_of_the_conduction_band_bottom_percent": {"Cr 3d": 63, "O 2p": 29, "Y 4d": 3, "Ni 3d": 2, "the rest": 4}, "shares_of_the_highest_filled_state_percent": {"Cr 3d": 48, "O 2p": 42, "Ni 3d": 5, "Y 4d": 2, "the rest": 3}, "shares_of_the_lowest_empty_state_percent": {"Cr 3d": 67, "O 2p": 27, "Y 4d": 2, "the rest": 4}, "other_spins_edge_below_the_valence_band_top_eV": 0.16, "other_spins_edge_above_the_conduction_band_bottom_eV": 1.57, "top_and_bottom_have_opposite_spins": false}, "structure": {"cell": {"a": 5.229, "b": 5.537, "c": 7.559, "alpha": 90.14, "beta": 90.08, "gamma": 90.07}, "sites": [["Y", "2i", 0.0172, 0.4274, 0.2495], ["Y", "2i", 0.4836, 0.9336, 0.2505], ["Ni", "1a", 0, 0, 0], ["Cr", "1b", 0, 0, 0.5], ["Cr", "1e", 0.5, 0.5, 0], ["Cr", "1h", 0.5, 0.5, 0.5], ["O", "2i", 0.1075, 0.9632, 0.7473], ["O", "2i", 0.1931, 0.6969, 0.4441], ["O", "2i", 0.203, 0.6828, 0.051], ["O", "2i", 0.3079, 0.1982, 0.4455], ["O", "2i", 0.3217, 0.208, 0.0539], ["O", "2i", 0.3934, 0.4626, 0.7511]], "relaxed_in": "r²SCAN+U (U = 2.4 eV on Ni and 1 eV on Cr)", "starting_structure": "a guess, made by putting other elements into another crystal's structure, and relaxing or resizing it with learned potentials"}, "ground_state": {"method": "r²SCAN+U", "program": "our DFT code", "energy_above_hull_meV_per_atom": 4, "magnetic_order": "ferrimagnetic"}, "notes_on_the_results": {"notes": ["The remaining notes are on the crystal's structure and ground state.", "The electrons with a U may settle in several states, and this is the lowest that a search found in this cell."]}, "run_times": {"this_property": ["Our DFT code, r²SCAN+U single point with density of states (20 atoms, 144 k-points, 880-point k-mesh for the density of states, spin-polarised): 2.8 min on 16 vCPUs (AMD EPYC)."]}}